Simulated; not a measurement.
{"formula": "PtZn5", "space_group": "Cmmm", "property": "orbital make-up of the electronic states", "method": {"name": "r²SCAN, with Löwdin's projections of the states", "program": "our DFT code", "known_error": "In our tests on 61 crystals, our DFT code and VASP agreed within 0.05 eV on a centre and 1 point on a share nine times in ten, but another choice of orbitals often changes a share by 10 to 60% of itself, and typically moves a centre by 0.1 eV, or by 0.3 for an early metal's d and 0.7 for a metal's p."}, "notes": ["Our DFT code projects the states on free atoms' orbitals, made orthogonal by Löwdin's method, and our own script averages over energy, so counts and shares are approximate.", "A shell's centre is the mean energy of the middle 80% of its filled states, over all its element's atoms, and its marks are the means around their 10% and 90% points. Its count includes its share of the bonds, so a formally empty shell has one too.", "In our tests against measurement (in arXiv:1505.05245 and arXiv:2007.11150), r²SCAN put the d states of Zn and Cd 1.6 to 3.2 eV too high.", "Energies are from the Fermi level, and states are counted down to −12 eV, or −17 for Zn 3d. A shell may have gaps between its marks, so its centre is a mean and needn't be a level. Weight in a distant band can pull a mark far out, and the centre too.", "Densities of states are of both spins, and are converged to about 5%, except beside narrow peaks and in dips. Those at the Fermi level are averaged over about 0.1 eV, so beside a steep edge they take in its tail.", "These states are calculated without spin–orbit coupling, which would split Pt 5d."], "caution": "Some of these results are doubtful; see the notes after them.", "structure": {"cell": {"a": 3.83, "b": 11.546, "c": 3.789}, "sites": [["Pt", "2a", 0, 0, 0], ["Zn", "2c", 0.5, 0, 0.5], ["Zn", "4i", 0, 0.3349, 0], ["Zn", "4j", 0, 0.1687, 0.5]], "relaxed_in": "r²SCAN", "starting_structure": "a calculated one from the Alexandria database"}, "values": {"filled_shells": {"Pt 5d": {"electrons_per_atom": 9.4, "centre_eV": -3.82, "lower_mark_eV": -6.3, "upper_mark_eV": -2.2}, "Zn 3d": {"electrons_per_atom": 10.0, "centre_eV": -7.98, "lower_mark_eV": -8.7, "upper_mark_eV": -7.3}}, "states_at_the_fermi_level_per_eV_per_atom": 0.24, "mean_states_per_eV_per_atom_in_ranges_from_the_fermi_level": {"−1.5 to 0 eV": 0.26, "−0.3 to 0 eV": 0.25, "0 to 0.3 eV": 0.24, "0 to 1.5 eV": 0.25}, "shares_at_the_fermi_level_percent": {"Pt 5d": 11, "Zn 3d": 2, "the rest": 87}, "states_at_the_fermi_level_per_eV_per_atom_of_its_element": {"Pt 5d": 0.15, "Zn 3d": 0.006}}, "ground_state": {"method": "r²SCAN", "program": "our DFT code", "energy_above_hull_meV_per_atom": 55, "magnetic_order": "none"}, "notes_on_the_results": {"notes": ["Within 1.5 eV of the Fermi level the density of states, per eV and atom and averaged over about 0.1 eV, is highest (0.31) at the upper end of that range. Within 1.5 eV of the Fermi level it is lowest (0.22) at +0.60 eV.", "The rest of the states lies in shells that aren't named, such as most elements' outer s, or in no orbital, as between the atoms. At the Fermi level it is so large that the named shells are a poor description. Most metals' empty p shells aren't projected on, so their neighbours' counts and shares take in part of that weight.", "The remaining notes are on the crystal's structure and ground state.", "Another structure of this formula, one from Alexandria in space group P-62m, lies 23 meV per atom below the crystal."]}, "run_times": {"this_property": ["Our DFT code, r²SCAN single point with density of states (6 atoms, 900 k-points, 5,508-point k-mesh for the density of states): 23 s on 16 vCPUs (Intel Xeon)."]}}